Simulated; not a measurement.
{"formula": "Sr2In5Al3", "space_group": "P-4m2", "property": "plasma frequency and Fermi velocity", "method": {"name": "r²SCAN", "program": "The DFT code and BoltzTraP2 26.3.1", "known_error": "In our tests on 28 metals, its plasma frequencies missed the measured ones by 13% in the median and were mostly too high, most of all in the magnets Fe and FeSn, at 1.7 and 2.6 times the measured."}, "notes": ["The sums over the Fermi surface are at 300 K, without spin–orbit coupling. The plasma frequency is Drude's, unscreened. All electrons are taken to have one mean free path λ, which isn't calculated. Correlations that make electrons heavier are left out."], "caution": "Some of these results are doubtful; see the notes after them.", "values": {"plasma_frequency_eV": 3.84, "rms_fermi_velocity_1e5_m_per_s": 8.45, "resistivity_times_mean_free_path_1e-16_ohm_m2": 31.0, "lowest_plasma_frequency_eV": 1.84, "highest_plasma_frequency_eV": 4.52, "resistivity_times_mean_free_path_along_best_axis_1e-16_ohm_m2": 22.9, "resistivity_times_mean_free_path_along_worst_axis_1e-16_ohm_m2": 105}, "structure": {"cell": {"a": 4.746, "c": 11.698}, "sites": [["Sr", "2g", 0, 0.5, 0.2627], ["In", "1a", 0, 0, 0], ["In", "1b", 0.5, 0.5, 0], ["In", "1c", 0.5, 0.5, 0.5], ["In", "2g", 0, 0.5, 0.8513], ["Al", "1d", 0, 0, 0.5], ["Al", "2g", 0, 0.5, 0.6231]], "relaxed_in": "r²SCAN", "starting_structure": "a calculated one from the Alexandria database"}, "ground_state": {"method": "r²SCAN", "program": "dft", "energy_above_hull_meV_per_atom": 46, "magnetic_order": "none"}, "notes_on_the_results": {"notes": ["The plasma frequency is 4.52 eV in the ab plane and 1.84 along c, with a root mean square of 3.84. On their own k-mesh, these sums have 0.21 states per eV and atom at the Fermi level.", "The resistivity times λ is 22.9 × 10⁻¹⁶ Ω m² in the ab plane and 105 along c, with a harmonic mean of 31.0.", "These figures aren't quite converged: between the two densest k-meshes that were used, the lowest, the middle and the highest plasma frequency differ by 0.01, 0.18 and 0.18 eV, and their root mean square by 4%.", "A check of the slopes at some points suggests that the interpolation makes the plasma frequency about 4% too low."]}, "run_times": {"this_property": ["r²SCAN single point with band energies (10 atoms, 196 k-points, bands at 40 k-points): 16 s on 4 vCPUs (AMD EPYC).", "r²SCAN single point with band energies, 16 runs (10 atoms, 196 k-points): from 10 s (bands at 90 k-points) to 73 s (bands at 2,257 k-points) on 16 vCPUs (AMD EPYC), summing to 10 min.", "BoltzTraP2, band interpolation and Boltzmann transport, 5 runs (10 atoms, 5 bands): from 3 s (40 irreducible k-points) to 16 s (1,260 irreducible k-points) on 4 vCPUs (AMD EPYC), summing to 34 s.", "BoltzTraP2, band interpolation and Boltzmann transport, 2 runs (10 atoms, 5 bands): 60 s (3,360 irreducible k-points) and 9.4 min (9,030 irreducible k-points) on 32 vCPUs (AMD EPYC).", "Together these used 8.3 vCPU-hours."]}}